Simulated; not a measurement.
{"formula": "CdInBr3", "space_group": "Pnma", "property": "lattice thermal conductivity", "of": {"temperature_K": 300}, "method": {"name": "the phonons' Boltzmann equation by relaxation times, with three-phonon and isotope scattering, and wave-like tunnelling between branches, on forces from r²SCAN+rVV10", "program": "The DFT code and phono3py 4.13, with our own scripts for the force constants", "known_error": "In our tests near 300 K, some in PBEsol, crystals that were too anharmonic for this method or had imaginary modes came out at 0.3 to 4 times the measured value."}, "notes": ["The crystal is taken as perfectly ordered, and any mixing of its elements on one kind of site, as in a solid solution, would usually lower the conductivity, and greatly if their masses differ widely.", "An element's sites are numbered in the order in which the structure lists them.", "Wavevectors q are in the reciprocal axes of the conventional cell.", "The remaining notes are on the crystal's structure and ground state.", "The gap of a halide in r²SCAN+rVV10 is typically 25 to 35% too narrow, by our tests."], "caution": "Some of these results are doubtful; see the notes after them.", "values": {"conductivity_W_per_m_K": null}, "structure": {"cell": {"a": 9.42, "b": 4.086, "c": 15.302}, "sites": [["Cd", "4c", 0.167, 0.25, 0.0558], ["In", "4c", 0.4547, 0.25, 0.8236], ["Br", "4c", 0.0237, 0.25, 0.8941], ["Br", "4c", 0.1639, 0.25, 0.4932], ["Br", "4c", 0.2893, 0.25, 0.2148]], "relaxed_in": "r²SCAN+rVV10", "starting_structure": "a calculated one from the Materials Project"}, "ground_state": {"method": "r²SCAN+rVV10", "program": "dft", "energy_above_hull_meV_per_atom": 0, "magnetic_order": "none"}, "notes_on_the_results": {"notes": ["The conductivity isn't settled, since the fitted force constants give imaginary phonons, among them one of 15i cm⁻¹ at q = (0, 1/2, 1/2) (in the Brillouin zone of Pnma), with 73% of its kinetic energy on Br (65% on Br3) and 24% on In, so the crystal may be unstable at 0 K in this method, though the error from the fit or the k-points can be as large in a soft mode.", "With the imaginary modes simply left out, phono3py gives 0.37 W/(m K) at 300 K, as a mean over directions, with principal values from 0.27 to 0.50. That is by relaxation times and tunnelling, and without four-phonon scattering. It may be far off, and counts as no value. In our test in DFT, five real crystals with modes of up to 110i cm⁻¹ came out at 0.3 to 1.9 times their measured conductivities.", "In its harmonic spectrum, by frozen waves, a mode at Γ or on the zone's boundary is too soft, beside the calculation's noise, to be sure of its frequency or that it's real."]}, "run_times": {"this_property": ["Drawing of randomly displaced supercells: 1 s on 4 vCPUs (Intel Xeon).", "r²SCAN+rVV10 single point, 74 runs: from 9 s (60 atoms, 2 k-points) to 30 s (100 atoms, 4 k-points) on 16 vCPUs, summing to 18 min.", "r²SCAN DFPT permittivity and Born charges with their ground state (20 atoms, 36 k-points, further k-points of its own for the field's response): 38 s on 16 vCPUs (AMD EPYC).", "phono3py, harmonic phonons, after a fit of force constants to given forces (20 atoms, 315 q-points): 78 s on 16 vCPUs (AMD EPYC).", "phono3py, phonon Boltzmann transport by relaxation times with three-phonon scattering, after a fit of force constants to given forces (20 atoms, 315 q-points): 3.0 min on 16 vCPUs (AMD EPYC).", "Together these used 6.2 vCPU-hours."]}}